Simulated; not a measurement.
{"formula": "LiAlO2", "space_group": "R-3m", "property": "Seebeck coefficient against doping and temperature", "of": {"carriers": "electrons"}, "method": {"name": "Boltzmann equation at a constant relaxation time, on r²SCAN's bands with spin–orbit coupling", "program": "The DFT code and BoltzTraP2 26.3.1", "known_error": "In our only tests with gaps over 1 eV in r²SCAN, on three oxides and TiCoSb, whose gaps reach 2.2 eV, it fell short of all 14 measured coefficients, typically by a third."}, "notes": ["BoltzTraP2 interpolated the bands from 311 k-points that symmetry leaves distinct, and misses further points near the edges by about 2 meV.", "Each mass is that of one parabolic band with as many electrons and the same conductivity or Seebeck coefficient.", "The values without an axis are for grains of all orientations side by side.", "While one sign of carrier conducts, the coefficient depends on how the relaxation time changes with energy, and not on its length. The second set of values has scattering in proportion to the density of states, which in doped crystals missed measurements by more, nearly always falling short, and sometimes had the wrong sign.", "The highest power factor is sought among the dopings of 10¹⁷ to 10²¹ per cm³ that give the coefficient the carriers' own sign, and leave the Fermi level within 0.5 eV of the gap.", "Doping only moves the Fermi level in the static crystal's bands, which is crude at 10²¹ per cm³. Phonon drag and polarons are left out, and whether the crystal can be so doped or so heated isn't calculated.", "The remaining notes are on the crystal's structure and ground state.", "The measured crystal that matches it was made under high pressure, and may be only metastable at normal pressure.", "The gap in r²SCAN is typically 20 to 30% too narrow, by our tests."], "caution": "Some of these results are doubtful; see the notes after them.", "values": {"net_doping_per_cm3": [1e+18, 1e+19, 1e+20, 1e+21], "seebeck_coefficient_microvolt_per_K": {"300 K": [-413, -222, -73, null], "600 K": [-504, -308, -132, null], "900 K": [-557, -360, -175, null]}, "seebeck_coefficient_with_scattering_by_density_of_states_microvolt_per_K": {"300 K": [-364, -178, -48, null], "600 K": [-455, -261, -94, null], "900 K": [-507, -311, -131, null]}, "seebeck_coefficient_by_axis_microvolt_per_K": {"a": {"300 K": [-414, -222, -73, null], "600 K": [-504, -308, -132, null], "900 K": [-558, -361, -175, null]}, "c": {"300 K": [-413, -221, -73, null], "600 K": [-503, -307, -131, null], "900 K": [-556, -359, -173, null]}}, "conductivity_over_relaxation_time_1e18_per_ohm_m_s": {"300 K": [0.053, 0.53, 5.1, null], "600 K": [0.051, 0.51, 5.0, null], "900 K": [0.05, 0.5, 4.9, null]}, "conductivity_over_relaxation_time_by_axis_1e18_per_ohm_m_s": {"a": {"300 K": [0.06, 0.59, 5.8, null], "600 K": [0.058, 0.58, 5.7, null], "900 K": [0.057, 0.57, 5.6, null]}, "c": {"300 K": [0.039, 0.39, 3.7, null], "600 K": [0.038, 0.38, 3.7, null], "900 K": [0.037, 0.37, 3.6, null]}}, "fermi_level_above_the_conduction_band_bottom_eV": {"300 K": [-0.06, 0.01, 0.14, null], "600 K": [-0.17, -0.05, 0.12, null], "900 K": [-0.31, -0.12, 0.1, null]}, "conductivity_mass_in_electron_masses": {"300 K": [0.53, 0.54, 0.55, null], "600 K": [0.55, 0.55, 0.56, null], "900 K": [0.56, 0.56, 0.57, null]}, "seebeck_mass_in_electron_masses": {"300 K": [0.54, 0.54, 0.54, null], "600 K": [0.54, 0.54, 0.55, null], "900 K": [0.55, 0.55, 0.55, null]}, "highest_power_factor_over_relaxation_time_1e10_W_per_m_K2_s": {"300 K": 3.1, "600 K": 8.7, "900 K": 16}, "doping_at_that_power_factor_per_cm3": {"300 K": 4e+19, "600 K": 1e+20, "900 K": 2e+20}, "seebeck_coefficient_at_that_power_factor_microvolt_per_K": {"300 K": -130, "600 K": -132, "900 K": -133}, "gap_of_these_bands_eV": 7.47}, "structure": {"cell": {"a": 2.797, "c": 14.162}, "sites": [["Li", "3a", 0, 0, 0], ["Al", "3b", 0, 0, 0.5], ["O", "6c", 0, 0, 0.2385]], "relaxed_in": "r²SCAN", "starting_structure": "a measured one from the Crystallography Open Database"}, "ground_state": {"method": "r²SCAN", "program": "dft", "energy_above_hull_meV_per_atom": 0, "magnetic_order": "none"}, "notes_on_the_results": {"notes": ["The bands have a gap of 7.47 eV, against a gap of 7.47 eV without spin–orbit coupling.", "Within 0.3 eV of their bottom, the conduction bands have minima at Γ (one valley).", "A null Seebeck coefficient at one doping is where the Fermi level would lie over 0.5 eV beyond the gap, which wasn't calculated."]}, "run_times": {"this_property": ["r²SCAN+SOC single point with band energies, 3 runs (4 atoms, 256 k-points): from 3 s (bands at 18 k-points) to 6 s (bands at 132 k-points) on 4 vCPUs (AMD EPYC), summing to 14 s.", "BoltzTraP2, band interpolation and Boltzmann transport (4 atoms, 6 bands, 311 irreducible k-points): 17 s on 4 vCPUs (AMD EPYC).", "BoltzTraP2, band interpolation and search for valleys (4 atoms, 6 bands, 311 irreducible k-points): 11 s on 4 vCPUs (AMD EPYC).", "Together these used 2.8 vCPU-minutes."]}}